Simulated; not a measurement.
{"formula": "InGa3N4", "space_group": "P3m1", "property": "point defect", "of": {"defect": "Mg on In's site"}, "method": {"name": "r²SCAN supercell at one k-point, searched from several starting structures in PBEsol, relaxed in VASP, given its energies by single points in our DFT code, corrected for its size, and set against HSE06's band edges", "program": "VASP 6.6.1 for the supercells' structures, with our DFT code for their energies, our DFT code for the band edges and the permittivity, and pydefect 0.10.1 for the correction", "known_error": "Twenty-four acceptors' levels were 0.26 eV from measured ones on average, and mostly too deep, and localised holes were up to 0.8 eV too deep; formation energies were 0.5 eV off for Schottky and Frenkel pairs, nearly all in halides, and a like calculation of neutral oxygen vacancies was 0.8 eV off. All those tests but the oxygen vacancies' had VASP's energies for the supercells, and not our DFT code's. The cells weren't relaxed again in our DFT code, which would usually change the energies only slightly."}, "notes": ["Charges from +1 to −1 were calculated, in a supercell of 72 atoms whose images lie 9.8 Å apart. There, at one mean-value k-point, away from Γ, VASP relaxed eight defect structures with PBEsol, and then, with r²SCAN, the best at each charge that the defect held. A relaxation stops, often at its first step in the second functional, once it is predicted to gain under 4 meV more in the first or 8 meV in the second, and that gain is counted. One that runs out of steps may have up to 50 meV left. The size correction (after Kumagai and Oba) uses a static permittivity of 10.8 to 11.2 by axis.", "Only the nearest neighbours are listed, so longer bonds may be left out."], "caution": "Some of these results are doubtful; see the notes after them.", "structure": {"cell": {"a": 3.267, "c": 10.718}, "sites": [["In", "1a", 0, 0, 0], ["Ga", "1a", 0, 0, 0.4997], ["Ga", "1b", "1/3", "2/3", 0.2605], ["Ga", "1b", "1/3", "2/3", 0.7387], ["N", "1a", 0, 0, 0.2031], ["N", "1a", 0, 0, 0.6814], ["N", "1b", "1/3", "2/3", 0.4422], ["N", "1b", "1/3", "2/3", 0.9181]], "relaxed_in": "r²SCAN", "starting_structure": "a calculated one from the Alexandria database"}, "values": {"host_band_gap_eV": 1.86, "stable_charges": [0, -1], "further_charges_may_be_stable": true, "transition_levels": [{"charges": "0/-1", "above_valence_band_eV": 0.37, "below_conduction_band_eV": 1.49}], "formation_energy_with_fermi_level_at_valence_band_top_eV": {"0": 1.06, "-1": 1.43}, "formation_energy_with_fermi_level_in_mid_gap_eV": 0.5, "growth_for_these_energies": {"chemical_potentials_from_elements_at_0_K_eV": {"Mg": -1.4, "In": 0.0}, "in_equilibrium_with": ["the phases into which the crystal would decompose, in its place", "elemental In", "solid InN from the Materials Project", "solid Mg₃N₂ from the Materials Project"]}, "unpaired_electrons": {"0": 1, "-1": 0}}, "ground_state": {"method": "r²SCAN", "program": "our DFT code", "energy_above_hull_meV_per_atom": 64, "magnetic_order": "none"}, "notes_on_the_results": {"notes": ["Aligned by the mean electrostatic potential, HSE06's valence-band top lies 0.54 eV below r²SCAN's, and its conduction-band bottom 0.26 eV above r²SCAN's, whose gap is 1.05 eV with the supercell's settings. Unless it is said below, a deep level stays put while those edges move, so its depth changes by that edge's shift.", "The formation energies and levels are from single points in our DFT code with r²SCAN, at the same k-point, on the structures that VASP relaxed: the perfect cell's and the defect's at charges of +1, 0 and −1, and also as the trapped hole distorts it. The elements' energies are our DFT code's too, as the chemical potentials are. The structures, the spins, the orbitals that decide which states count and the relaxation that follows a capture are VASP's. So are r²SCAN's own gap and band edges above.", "At the level (0/−1) the hole is localised on and around one N (one with 1 Ga, 2 In and 1 Mg neighbours), though it is at the point of spreading. Its energy is taken from the orbital that it empties, in the distorted cell with that orbital filled, since r²SCAN would spread it out, and moves with the valence-band top from r²SCAN to HSE06. In our tests holes that spread this far over their neighbours came out 0.2 to 0.3 eV too deep in a cell of the usual size. It isn't known whether the defect can turn positive, since no starting structure put a second hole into the first one's distortion.", "At a charge of −1, it has 4 N at 1.98 to 2.12 Å, where In had 4 N at 2.08 to 2.18 Å. At a charge of 0 the defect has the localised hole. 23% of its orbital is on one N, with 36% in all on four more N nearby. The first N's bond to Ga, of 1.91 Å, lengthens by 0.08 Å, its bond to Mg, of 1.98 Å, lengthens by 0.09 Å, and its 2 bonds to In, of 2.07 Å, lengthen by between 0.04 and 0.08 Å.", "By these energies the crystal can't form from N₂ at 1000 K and 1 bar (−1.03 eV for N), so, of the growths that its competing phases allow, the one that needs the least of that gas is taken, whether or not it is the best. These energies put the crystal 64 meV per atom above its competing phases of other formulas, so it is taken as level with them, which narrows the chemical potentials' range or fixes them.", "The following capture's numbers are only for information, and aren't settled, since the carrier is loosely trapped, and in GaN such a one's emission came out 0.8 eV too low. At a charge of 0 the defect can capture an electron from the conduction-band bottom, which frees 1.49 eV. The atoms then move, by 1.5 amu^½ Å in mass-weighted distance, and give 0.49 eV to phonons, so the emission peaks at 1.00 eV. Of that relaxation, 0.15 eV is the correction for the cell's size, mostly for the ions' polarisation beyond it. The motion and its forces are only those within the cell. By the forces that set off that motion, the phonons' mean energy is 53 meV, and so the Huang–Rhys factor is 9.3. That makes the band 0.38 eV wide at half its height in the cold, and 0.43 eV at 300 K. The two states' parabolas cross 0.50 eV up, which is the classical barrier to capture without light. Any error in HSE06's gap passes into these energies.", "With the Fermi level less than 0.43 eV below the conduction-band bottom its energy is below zero, so it would form until it had pushed the Fermi level back. No growth is in equilibrium with so unstable a crystal. Its own atoms' chemical potentials are on average 0.06 eV higher than those that are used, and one element's may be many times that, which would shift the formation energies, but not the levels.", "The remaining notes are on the crystal's structure and ground state.", "At its size, the gap in r²SCAN is typically 20 to 40% too narrow, by our tests, and can be under half the real one."]}, "run_times": {"this_property": ["Our DFT code, r²SCAN single point (8 atoms, 144 k-points): 4 s on 4 vCPUs (AMD EPYC).", "Our DFT code, HSE06 single point (8 atoms, 192 k-points): 21 s on 16 vCPUs (AMD EPYC).", "Our DFT code, r²SCAN single point with band energies (8 atoms, 225 k-points, bands at 4 k-points): 5 s on 4 vCPUs (AMD EPYC).", "Our DFT code, r²SCAN DFPT Γ-point phonons, permittivity and Born charges with their ground state (8 atoms, 225 k-points, 972-point k-mesh for the density and further k-points of its own for the field's response): 68 s on 16 vCPUs (AMD EPYC).", "pydefect, finite-size charge corrections, 12 runs: 2 to 3 s each on 4 vCPUs (AMD EPYC), summing to 29 s.", "Our DFT code, r²SCAN single point, 5 runs (72 atoms, 1 k-point): from 30 s (charged cell) to 58 s (spin-polarised) on 4 vCPUs (Intel Xeon), summing to 3.0 min.", "Our DFT code, r²SCAN single point with band energies (8 atoms, 225 k-points, bands at 19 k-points): 11 s on 4 vCPUs (Intel Xeon).", "Its runs, timed or not, include those on the perfect crystal, and any on an element, but not those behind its hull of competing phases."]}}